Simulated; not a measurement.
{"formula": "YPt6Ga", "space_group": "P4/mmm", "property": "relaxed structure and formation energy", "method": {"name": "r²SCAN", "program": "our DFT code", "known_error": "On alloys and other crystals with few anions or none in our tests, it missed measured formation enthalpies by 0.05 eV per atom and volumes by 1.5% on average. Its competing phases and elements may have used any of our builds. Put on one zero, their energies agreed within 0.13 meV per atom in nine of ten, but about one magnetic run in fifty ended in another state."}, "notes": ["A learned potential took the relaxation's first steps, and DFT finished it. No distortion of lower symmetry was looked for, except any that an order of spins or orbitals brings, so the crystal may be unstable against one.", "The values with spin–orbit coupling rest on a further run, with no atom moved. All the others leave it out. In our tests on six compounds, our DFT code and VASP differed by 0.01 eV per atom on average in the coupling's effect on the formation energy.", "The hull is built from a list of measured and predicted phases of these elements, in the same method. Most of those were relaxed by a learned potential and then loosely by DFT, which in a few left the potential's cell as it was.", "In our tests the cohesive energies of 22 transition metals missed by 0.4 eV per atom on average, and a compound carries its elements' errors in proportion.", "The states at the Fermi level are averaged over about 0.1 eV.", "A label such as Pt1 counts that element's sites, in the structure's order.", "The formation energy is relative to hcp Y (ferromagnetic in r²SCAN, unlike the real metal; the moments lower that metal by about 40 meV per Y atom), fcc Pt and α-Ga.", "Our list of phases has no other structure of this formula, so none was compared."], "values": {"formation_energy_eV_per_atom": -0.752, "energy_above_hull_meV_per_atom": 17, "cohesive_energy_eV_per_atom": 5.88, "band_gap_eV": 0.0, "states_at_fermi_level_per_eV_per_atom": 0.69, "unenhanced_sommerfeld_coefficient_mJ_per_K2_per_mol_of_atoms": 1.63, "density_g_per_cm3": 17.15, "volume_Å3_per_atom": 16.09, "magnetic_order": "none", "formation_energy_with_spin_orbit_eV_per_atom": -0.711, "band_gap_with_spin_orbit_eV": 0.0, "states_at_fermi_level_with_spin_orbit_per_eV_per_atom": 0.71, "dimensions_of_bonding": 3, "is_polar": false, "nearest_neighbours_Å": {"Pt–Ga": 2.74, "Pt–Pt": 2.74, "Y–Pt": 2.85}, "neighbours": {"Y": "12 Pt (4 at 2.85 and 8 at 2.91 Å) [cuboctahedron]", "Pt1": "4 Y at 2.85 Å and 8 Pt at 2.91 Å [cuboctahedron]", "Pt2": "8 Pt at 2.74 Å and 4 Ga at 2.85 Å [cuboctahedron]", "Pt3": "8 Pt (2 at 2.74, 4 at 2.85 and 2 at 2.91 Å), 2 Ga at 2.74 Å and 2 Y at 2.91 Å [cuboctahedron]", "Ga": "12 Pt (8 at 2.74 and 4 at 2.85 Å) [cuboctahedron]"}, "shortest_distances_of_other_pairs_Å": {"Y–Ga": 3.95}, "lowest_mixture_of_other_formulas": [{"formula": "Pt3Ga", "space_group": "P4/mbm", "share_of_atoms": 0.5, "formation_energy_eV_per_atom": -0.48, "structure_is_from": "the Materials Project"}, {"formula": "YPt3", "space_group": "Pm-3m", "share_of_atoms": 0.5, "formation_energy_eV_per_atom": -1.057, "structure_is_from": "the Materials Project"}], "energy_above_that_mixture_meV_per_atom": 17}, "structure": {"cell": {"a": 4.036, "c": 7.899}, "sites": [["Y", "1a", 0, 0, 0], ["Pt", "1c", 0.5, 0.5, 0], ["Pt", "1d", 0.5, 0.5, 0.5], ["Pt", "4i", 0, 0.5, 0.2657], ["Ga", "1b", 0, 0, 0.5]], "relaxed_in": "r²SCAN", "before_relaxation": {"source": "a calculated one from the Alexandria database", "space_group": "P4/mmm", "cell": {"a": 4.074, "c": 7.959}, "sites": [["Y", "1a", 0, 0, 0], ["Pt", "1c", 0.5, 0.5, 0], ["Pt", "1d", 0.5, 0.5, 0.5], ["Pt", "4i", 0, 0.5, 0.2653], ["Ga", "1b", 0, 0, 0.5]]}}, "notes_on_the_results": {"notes": ["The relaxed crystal is itself among the listed phases, one from Alexandria.", "No lower state came from starting with parallel or opposed spins."]}, "run_times": {"relaxation_and_ground_state": ["The learned potential PET-MAD, first guess at the structure, which DFT may not use (8 atoms): 12 s on 4 vCPUs (AMD EPYC).", "Our DFT code, r²SCAN single point, 11 runs: from 5 s (8 atoms, 64 k-points, spin-polarised) to 37 s (16 atoms, 144 k-points, spin-polarised, light settings) on 4 vCPUs (AMD EPYC), summing to 2.7 min.", "Our DFT code, r²SCAN single point (16 atoms, 144 k-points, spin-polarised, light settings): 17 s on 16 vCPUs (AMD EPYC).", "Our DFT code, r²SCAN relaxation (8 atoms, 294 k-points, 5 steps): 16 s on 4 vCPUs (AMD EPYC).", "Our DFT code, r²SCAN single point with band energies (8 atoms, 384 k-points, bands at 160 k-points): 18 s on 4 vCPUs (AMD EPYC).", "Our DFT code, r²SCAN single point with density of states (8 atoms, 144 k-points, 1,152-point k-mesh for the density of states): 17 s on 4 vCPUs (AMD EPYC).", "Our DFT code, r²SCAN+SOC single point with density of states (8 atoms, 144 k-points, 1,152-point k-mesh for the density of states): 19 s on 16 vCPUs (AMD EPYC).", "Together these used 25 vCPU-minutes."]}}